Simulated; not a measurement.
{"formula": "CaScPd6", "space_group": "P4/mmm", "property": "electric field gradients and quadrupole couplings", "method": {"name": "r²SCAN", "program": "our DFT code", "known_error": "In our tests on 74 crystals, 83 quadrupole couplings of various elements lay typically 10% from the measured ones, and within 25% four times in five, though small ones can be far off."}, "notes": ["The gradients are for atoms at rest. Vzz is the tensor's principal value of largest size. A coupling is the size of eQVzz/h, for the isotope's tabulated quadrupole moment Q (Stone, IAEA, INDC(NDS)-0833, 2021). A site's number counts its element's sites in the structure's order."], "caution": "Some of these results are doubtful; see the notes after them.", "values": {"sites": {"Ca": {"Vzz_1e21_V_per_m2": 0.08, "asymmetry": 0.0, "isotope": "43Ca", "quadrupole_coupling_size_MHz": 0.078, "highest_NQR_line_MHz": 0.017}, "Sc": {"Vzz_1e21_V_per_m2": -0.2, "asymmetry": 0.0, "Vzz_axis": "along c", "isotope": "45Sc", "quadrupole_coupling_size_MHz": 1.05, "highest_NQR_line_MHz": 0.224}, "Pd1": {"Vzz_1e21_V_per_m2": -9.74, "asymmetry": 0.0, "isotope": "105Pd", "quadrupole_coupling_size_MHz": 155, "highest_NQR_line_MHz": 46.6}, "Pd2": {"Vzz_1e21_V_per_m2": -6.98, "asymmetry": 0.0, "isotope": "105Pd", "quadrupole_coupling_size_MHz": 111, "highest_NQR_line_MHz": 33.4}, "Pd3": {"Vzz_1e21_V_per_m2": -9.09, "asymmetry": 0.06, "isotope": "105Pd", "quadrupole_coupling_size_MHz": 145, "highest_NQR_line_MHz": 43.5}}}, "structure": {"cell": {"a": 4.042, "c": 8.037}, "sites": [["Ca", "1a", 0, 0, 0], ["Sc", "1b", 0, 0, 0.5], ["Pd", "1c", 0.5, 0.5, 0], ["Pd", "1d", 0.5, 0.5, 0.5], ["Pd", "4i", 0, 0.5, 0.2622]], "relaxed_in": "r²SCAN", "starting_structure": "a calculated one, made by putting other elements into a structure from the Materials Project or the Crystallography Open Database and relaxing it with the learned potential PET-OMat"}, "ground_state": {"method": "r²SCAN", "program": "our DFT code", "energy_above_hull_meV_per_atom": 25, "magnetic_order": "none"}, "notes_on_the_results": {"notes": ["The gradient at Pd1, Pd2 and Pd3 is what is left of large parts that cancel. In our repeats of gradients over 0.3 × 10²¹ V/m² that passed our other checks, our DFT code's and VASP's sizes differed by over a quarter at 3 of 36 sites of Pd and 12 of 55 of Pt.", "At Ca, Pd1, Pd2 and Pd3, a coarser mesh of k-points may change the gradient by up to a quarter, or by 0.04 × 10²¹ V/m² where it is small."]}, "run_times": {"this_property": ["Our DFT code, r²SCAN single point with electric field gradients (8 atoms, 2,800 k-points): 16 s on 16 vCPUs (AMD EPYC).", "Our DFT code, r²SCAN single point with electric field gradients (8 atoms, 1,440 k-points): 29 s on 4 vCPUs (AMD EPYC).", "Together these used 6.2 vCPU-minutes."]}}